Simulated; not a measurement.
{"formula": "TbTiSi", "space_group": "P4/nmm", "property": "magnetic ground state among collinear orders", "method": {"name": "r²SCAN", "program": "our DFT code", "known_error": "On metals with no moment on V to Ni or in an f shell in our tests, it told rightly whether a magnet has a net moment or is an antiferromagnet in 4 of 7, gave moments to 7 of 18 that have no magnetic order, and made weak magnets' moments several times too large. Its competing phases and elements may have used one too. Put on one zero, their energies agreed within 0.13 meV per atom in nine of ten, but about one magnetic run in fifty ended in another state."}, "notes": ["The moments are spins alone, and a site's is that within a sphere whose radius is about 0.4 of its atom's shortest bond.", "The polarisation is averaged over about 0.1 eV.", "Tb is calculated as trivalent, with its 4f electrons held in the core, so their moment and levels are left out. Its PAW file is pslibrary's, regenerated with an added f projector that was set by agreement with VASP.", "r²SCAN can give a metal moments that are too large, or that the real one lacks, and can choose the wrong order."], "caution": "Some of these results are doubtful; see the notes after them.", "structure": {"origin_choice": 2, "cell": {"a": 4.021, "c": 7.707}, "sites": [["Tb", "2c", 0.25, 0.25, 0.3487], ["Ti", "2a", 0.75, 0.25, 0], ["Si", "2c", 0.25, 0.25, 0.7658]], "relaxed_in": "r²SCAN", "starting_structure": "a measured one from the Crystallography Open Database"}, "values": {"magnetic_order_without_4f_moments": "ferrimagnetic", "kind_of_order_is_decided_in_this_method": true, "net_moment_without_4f_moments_μB_per_formula_unit": 0.21, "magnetisation_without_4f_moments_T": 0.039, "site_moments_without_4f_moments_μB": {"Tb": [0.16, -0.18], "Ti": [0.68, -0.68], "Si": [0.01, -0.06]}, "spin_polarisation_at_fermi_level_percent_without_4f_moments": 19, "list_of_orders": [{"order": "parallel spins", "energy_meV_per_magnetic_atom": 0}, {"order": "the ground state's order (spins opposed in none of the Ti–Ti pairs at 2.84 Å and half at 7.70 Å)", "energy_meV_per_magnetic_atom": 18.2}, {"order": "spins opposed in 1/4 of the Ti–Ti pairs at 2.84 Å and none at 7.70 Å", "energy_meV_per_magnetic_atom": 35}, {"order": "spins opposed in none of the Ti–Ti pairs at 2.84 Å and all at 7.70 Å", "energy_meV_per_magnetic_atom": 43}]}, "measured": ["The measured magnetic order of its Tb atoms is antiferromagnetic (quoted by Gupta and Suresh, arXiv:1408.3238, 2014). The calculation holds the 4f electrons of Tb in the core, and so leaves out their moments.", "The measured ordered moment of its Tb atoms is 8.5 ± 0.3 μB, at 2 K, by neutron diffraction, on a powder (Klosek, thesis, 2002). The calculation holds the 4f electrons of Tb in the core, and so leaves out their moments.", "A real order can be non-collinear, or repeat over a longer distance than any of the few arrangements that are calculated.", "An ordered moment that is measured by neutrons includes the orbital part, and in an antiferromagnet is lowered by zero-point fluctuations of the spins, while a calculated one is the spin within a sphere."], "ground_state": {"method": "r²SCAN", "program": "our DFT code", "energy_above_hull_meV_per_atom": 0}, "notes_on_the_results": {"notes": ["By their coarse meshes of k-points, the list's energies can be several meV off.", "Spins are parallel out to 6.36 Å, and opposed in half of the Ti–Ti pairs at 7.71 Å and in none at 8.04 Å.", "This is the lowest state found from 11 collinear starts. The list's distances and energies, per Ti, are from rougher runs with fewer k-points, on the structure relaxed from parallel spins. With the two compared states relaxed and with the full k-points, this state lies 4.9 meV per Ti below parallel spins. The list leaves out further states, from +67 up."]}}